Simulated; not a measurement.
{"formula": "Na5P3O10", "space_group": "C2/c", "property": "relaxed structure and formation energy", "method": {"name": "r²SCAN", "program": "dft", "known_error": "On oxides and halides in our tests, it missed measured formation enthalpies by 0.07 eV per atom and volumes by 1% on average. Its competing phases and elements may have used any of our builds. Put on one zero, their energies agreed within 0.13 meV per atom in nine of ten, but about one magnetic run in fifty ended in another state."}, "notes": ["A learned potential took the relaxation's first steps, and DFT finished it. No distortion of lower symmetry was looked for, except any that an order of spins or orbitals brings, so the crystal may be unstable against one.", "The hull is built from a list of measured and predicted phases of these elements, in the same method. Most of those were relaxed by a learned potential and then loosely by DFT, which in a few left the potential's cell as it was.", "A label such as Na1 counts that element's sites, in the structure's order.", "The formation energy is relative to bcc Na, black P (measured enthalpies usually start from red P or else from white P, which lies higher) and O₂ molecules.", "The gap in r²SCAN is typically 20 to 30% too narrow, by our tests."], "structure": {"cell": {"a": 15.918, "b": 5.201, "c": 11.186, "beta": 92.75}, "sites": [["Na", "4c", 0.25, 0.25, 0], ["Na", "8f", 0.038, 0.2395, 0.9603], ["Na", "8f", 0.1586, 0.2334, 0.7084], ["P", "4e", 0, 0.1977, 0.25], ["P", "8f", 0.1468, 0.3034, 0.4015], ["O", "8f", 0.0393, 0.0483, 0.1525], ["O", "8f", 0.0664, 0.399, 0.3071], ["O", "8f", 0.1186, 0.4094, 0.5197], ["O", "8f", 0.1501, 0.0135, 0.3931], ["O", "8f", 0.22, 0.447, 0.3525]], "relaxed_in": "r²SCAN", "before_relaxation": {"source": "a measured one from the Crystallography Open Database", "space_group": "C2/c", "cell": {"a": 16, "b": 5.24, "c": 11.25, "beta": 93}, "sites": [["Na", "4c", 0.25, 0.25, 0], ["Na", "8f", 0.0395, 0.2397, 0.9612], ["Na", "8f", 0.1611, 0.2328, 0.7072], ["P", "4e", 0, 0.1947, 0.25], ["P", "8f", 0.1458, 0.3042, 0.4004], ["O", "8f", 0.0377, 0.0448, 0.1539], ["O", "8f", 0.0671, 0.3943, 0.3067], ["O", "8f", 0.1201, 0.4107, 0.5179], ["O", "8f", 0.1503, 0.0208, 0.3946], ["O", "8f", 0.2171, 0.4487, 0.3487]]}}, "values": {"formation_energy_eV_per_atom": -2.42, "energy_above_hull_meV_per_atom": 0, "cohesive_energy_eV_per_atom": 4.86, "band_gap_eV": 5.46, "gap_is_direct": false, "least_direct_gap_eV": 5.6, "density_g_per_cm3": 2.64, "volume_Å3_per_atom": 12.85, "magnetic_order": "none", "dimensions_of_bonding": 3, "is_polar": false, "nearest_neighbours_Å": {"P–O": 1.5, "Na–O": 2.28}, "neighbours": {"Na1": "6 O (2 at 2.32, 2 at 2.38 and 2 at 2.76 Å)", "Na2 and Na3": "6 O at 2.28 to 2.68 Å", "P1 and P2": "4 O at 1.50 to 1.69 Å", "O1, O4 and O5": "1 P at 1.50 to 1.51 Å and 3 Na at 2.28 to 2.48 Å", "O2": "2 P at 1.60 and 1.69 Å (121° apart) and 2 Na at 2.60 and 2.68 Å", "O3": "1 P at 1.52 Å and 4 Na (2 at 2.31 to 2.36 and 2 at 2.66 to 2.76 Å)"}, "shortest_distances_of_other_pairs_Å": {"Na–Na": 2.93, "Na–P": 3.02}, "lowest_mixture_of_other_formulas": [{"formula": "Na4P2O7", "space_group": "P2_12_12_1", "share_of_atoms": 0.722, "formation_energy_eV_per_atom": -2.422, "structure_is_from": "the Materials Project"}, {"formula": "NaPO3", "space_group": "P-1", "share_of_atoms": 0.278, "formation_energy_eV_per_atom": -2.407, "structure_is_from": "the Materials Project"}], "energy_above_that_mixture_meV_per_atom": -3}, "measured": ["Measured at an unlisted temperature: a = 16.000 Å, b = 5.240 Å, c = 11.250 Å and β = 93.00° (Cruickshank, Acta Crystallographica 17, 674, 1964; COD 2310553). The relaxed volume is 1.8% smaller. In the measured cell, the relaxed fractional coordinates put every atom within 0.07 Å of its measured place.", "Measured on Na5P3O10 (phase not stated): density 2.52 g/cm³.", "Measured: formation enthalpy -1054 kcal/mol (form II, 298 K).", "Measured: formation enthalpy -1054 kcal/mol, or -2.5392 eV/atom (form II, 298 K).", "Measured: formation enthalpy -1059.1 kcal/mol (II, 298 K).", "Measured: volume 13.04 Å³/atom (diffraction).", "Measured: volume 13.08 Å³/atom (diffraction)."], "notes_on_the_results": {"notes": ["Through its 6 O, Na1 shares edges with 4 Na and 2 P, and corners with 6 Na (Na–O–Na 98 to 159°) and 2 P. Through its 6 O, Na2 shares edges with 5 Na and 1 P, and corners with 3 Na (Na–O–Na 117 to 159°) and 5 P. Through its 6 O, Na3 shares edges with 3 Na and 1 P, and corners with 6 Na (Na–O–Na 98 to 133°) and 5 P. Through its 4 O, P1 shares corners with 10 Na and 2 P (P–O–P 121°). Through its 4 O, P2 shares edges with 3 Na, and corners with 6 Na and 1 P (P–O–P 121°).", "Another structure of this formula, a measured one (COD 2310801) in space group C2/c too but with its atoms arranged differently, lies 7 meV per atom above the crystal.", "The relaxed crystal is itself among the listed phases, one from the Materials Project, and the Materials Project or the COD lists a sample in its space group.", "No moments survive from a start with parallel spins.", "The band gap is indirect, from a point near k = (0.17, 0.47, −0.11) to Γ. The least direct gap lies at Γ. Here k is in the reciprocal axes of the conventional cell."]}, "run_times": {"relaxation_and_ground_state": ["The learned potential PET-MAD, first guess at the structure, which DFT may not use (36 atoms): 12 s on 4 vCPUs (AMD EPYC).", "r²SCAN single point, 2 runs (36 atoms): 13 s (24 k-points, spin-polarised) and 14 s (96 k-points) on 16 vCPUs (AMD EPYC).", "r²SCAN relaxation (36 atoms, 24 k-points, 6 steps): 12 s on 16 vCPUs (AMD EPYC).", "r²SCAN single point with band energies, 2 runs (36 atoms, 24 k-points): 10 s (bands at 20 k-points) and 20 s (bands at 63 k-points) on 16 vCPUs (AMD EPYC).", "Together these used 19 vCPU-minutes."]}}